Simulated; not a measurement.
{"fragment": "CO2", "formula": "CO2", "covered_by": "CO*, 8 in the cell, or 7.1 a nm²", "face": "Mo(110)", "about": "Part of a network of reactions for the thermal atomic layer deposition of Mo on itself. The slab was cut from the crystal at rev-vdW-DF2's lattice (a = 3.149 Å), and is 6.7 Å thick, with its lowest 50% of atoms held. In rev-vdW-DF2's tests of this slab with Cl, CO and an adatom, a finer k-mesh than the energies' moved an energy of adsorption by up to 0.03 eV (1.5%), a wider cell (where the site was the same) by 0.02 eV (0.8%), and more held layers by 0.02 eV (0.9%), where the percentages are of those energies' mean size. ", "method": "Plane-wave PAW DFT in our DFT code. rev-vdW-DF2 made the structures and vibrations, from starts that learned potentials proposed, and r²SCAN+rVV10, optB88-vdW and RPBE are single points on those structures. optB88-vdW is close kin to rev-vdW-DF2, so their agreement shows little. RPBE has no dispersion, so it binds large fragments too weakly, to the slab and to each other. A star marks what is adsorbed. Energies are electronic, with no zero-point energy unless they say so. PET-MAD ran with D3 dispersion. The slab is Mo64, with its lowest 32 atoms held, in a cell of 1.12 nm² by 22.5 Å, with a dipole correction. Its k-mesh is 2×2 shifted for structures and 3×3 for energies, which are extrapolated from a Gaussian smearing of 0.2 eV. Each energy had a search for lower electronic states. rev-vdW-DF2's also tested for a magnet, and the other methods have spin only where it found one. In a bond or a structure the slab's atoms are marked (s) and the layer's (l), and z is from the slab's highest atom under the layer alone. Atoms count as bonded within 1.22 times the sum of their covalent radii plus 0.1 Å, and hollows of different stacking aren't told apart. Wavenumbers are with the slab held still, so by the reduced mass the stretch of a bond to one of its atoms is too low, by up to about half where that atom is much the lighter. The layer is held still too, so the stretch of a heavy atom's bond to one of its light atoms can be several times too low. The layer's copies are spectators, and whatever the equation names is added to them. Every structure has that same count, which stay whole on the slab but are arranged anew, and its energy is taken against the layer alone, as its own search arranged it, which needn't be the lowest way. What is added can squeeze the spectators into the rest of a small cell, which can cost more than on a wide face at this coverage. Only a metal atom that is added, bare or in a complex, may bond to spectators, and not if one of its ligands is their like. Any other bond to one counts as another species, and so as another step. Whether such a layer would form, or last at a process's temperature, isn't tested here.", "the_layer_alone_in_rev-vdW-DF2": {"copies_by_their_bonds": {"C to 3 Mo": 8}}, "known_errors": ["Against 9 binding energies of H, O and small molecules on Ru, Rh and Ir, derived from measurements, the mean absolute error was 0.33 eV (29% of the mean size) in rev-vdW-DF2, 0.49 (43%) in r²SCAN+rVV10, 0.33 (29%) in optB88-vdW and 0.29 (25%) in RPBE. In rev-vdW-DF2, all of them were too strong. RPBE's error is mostly that of NH₃ and two alkanes, which it binds too weakly or not at all. In rev-vdW-DF2, 7 differences between them of over 0.2 eV (0.61 on average) were 25% off, and 100% had the right sign. So rev-vdW-DF2 missed our pass mark (0.2 eV and 25%, with differences under 50% off and 85% right in sign). Trends between faces are barely tested. No measured case had a halogen, a precursor or a large ligand, or was on Mo or a compound.", "That check is of clean faces. Among spectators only two values were checked, water's binding among O on Ru and CO's barrier to burning among O on Rh (with 0.44 of a layer, against the measured 0.5), and the mean absolute error was 0.18 eV (20% of the mean size) in rev-vdW-DF2, 0.33 (37%) in r²SCAN+rVV10, 0.18 (21%) in optB88-vdW and 0.27 (30%) in RPBE. These are too few for a pass.", "A lower arrangement may exist. A fragment that is no step's reactant has seldom had such a start.", "Of 161 random states and tops on covered faces, a search twice as long from another seed found one lower by over 0.1 eV for 29 (18%), by 1.12 eV at most, and only a higher one for 25. It found one for 1 of the 2 that had none.", "In 14 random cases with no spin in the narrower cells, VASP's r²SCAN+rVV10 gave the saddles' heights over their two ends within 0.008 eV of this program's on average (1.0% of their mean size), and 0.04 eV at worst."], "search": "The learned potential PET-MAD relaxed 56 starts, and then 32 changes to the lowest. Some were set aside, as it broke up (3 starts). Another learned potential relaxed the lowest again. DFT relaxed 5 of the proposed structures.", "reaction": "CO2(g) → CO2*", "its_energy_eV": {"covered": {"rev-vdW-DF2": -1.01, "r²SCAN+rVV10": -1.21, "optB88-vdW": -1.06, "RPBE": 0.06, "range": "1.27 eV, 152% of their mean size (0.20 eV without RPBE)", "signs": "differ, but only by RPBE's"}, "clean": {"rev-vdW-DF2": -1.55, "r²SCAN+rVV10": -1.77, "optB88-vdW": -1.54, "RPBE": -0.58}}, "rise_from_the_clean_face_eV": {"rev-vdW-DF2": 0.54, "r²SCAN+rVV10": 0.57, "optB88-vdW": 0.48, "RPBE": 0.64, "range": "0.16 eV, 29% of their mean size (0.09 eV without RPBE)", "signs": "agree"}, "in_rev-vdW-DF2": {"bonded": "O to 2 Mo; C to 3 Mo; O to 1 Mo", "bonded_on_the_clean_face": "O to 2 Mo (×2); C to 2 Mo", "bonds_to_the_slab_Å": {"O1–Mo(s)": [2.15, 2.28], "C2–Mo(s)": [2.12, 2.36, 2.46], "O3–Mo(s)": [2.13]}, "own_bonds_Å": {"O1–C2": 1.36, "C2–O3": 1.29}, "bader_charge_e": -1.23, "bader_charges_e": {"O1": -1.06, "C2": 0.89, "O3": -1.06}, "work_function_eV": {"the_layer_alone": 6.35, "with_it": 6.43}, "wavenumbers_cm-1": "175 231 262 323 349 508 676 1008 1279", "to_the_nearest_spectators_Å": ["O1–C(l) 2.86", "C2–C(l) 2.88", "O3–C(l) 3.03"], "structure_Å": "O1 0.00 0.00 1.61; C2 0.34 -1.30 1.41; O3 1.36 -1.80 2.02; Mo(s) -1.61 0.40 0.04; Mo(s) 1.13 0.42 -0.17; Mo(s) -0.79 -2.29 -0.08; Mo(s) 2.01 -2.24 0.03; C(l) -2.67 1.03 1.64; C(l) -1.83 -3.19 1.41; C(l) 3.92 -3.35 1.48"}, "run_times": ["a search for a fragment's layers with the learned potential PET-MAD (104 atoms): 2,762 s on 16 vCPUs (AMD EPYC).", "anneals by molecular dynamics, and relaxations with a learned potential, and not DFT (80 atoms): 121 s on one shared H100.", "relaxations with a learned potential, and not DFT, 2 runs (80 to 83 atoms): 1 to 2 s each on one shared H100.", "rev-vdW-DF2 relaxation of a slab in our DFT code, 9 runs (80 to 83 atoms): 62 to 622 s each on 16 vCPUs (AMD EPYC, Intel Xeon).", "rev-vdW-DF2 single point on a slab in our DFT code, with a search for lower electronic states, 3 runs (80 to 83 atoms): 67 to 952 s each on 16 vCPUs (AMD EPYC, Intel Xeon).", "a search for a fragment's poses with the learned potential PET-MAD (67 atoms): 138 s on 16 vCPUs (AMD EPYC).", "a search for a fragment's poses among spectators with the learned potential PET-MAD (83 atoms): 357 s on 16 vCPUs (AMD EPYC).", "r²SCAN+rVV10 single point on a slab in our DFT code, with a search for lower electronic states, 2 runs (80 to 83 atoms): 118 to 138 s each on 16 vCPUs (AMD EPYC).", "optB88-vdW single point on a slab in our DFT code, with a search for lower electronic states, 2 runs (80 to 83 atoms): 43 to 89 s each on 16 vCPUs (AMD EPYC).", "RPBE single point on a slab in our DFT code, with a search for lower electronic states, 2 runs (80 to 83 atoms): 37 to 44 s each on 16 vCPUs (AMD EPYC).", "rev-vdW-DF2 force constants of an adsorbate by finite differences in our DFT code (83 atoms): 384 s on 16 vCPUs (Intel Xeon)."]}